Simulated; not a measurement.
{"formula": "Ba2AuZnSn2", "space_group": "P-6m2", "property": "Bader charges", "method": {"name": "r²SCAN, with Bader's analysis of the density", "program": "our DFT code", "known_error": "In our tests on over 100 crystals, our DFT code's and VASP's mean charges of an element differed by 0.01 e in the median, and by about 0.3 e at most, in perchlorates, where our DFT code's match a calculation with all the electrons."}, "notes": ["Sites are numbered by element in the order of the structure's list, and are given only where an element's atoms differ by 0.05 e or more.", "A Bader charge is not an oxidation state: in a salt it's usually smaller, and in an alloy it also counts how the atoms share the space.", "Our own script averages the atoms' charges, and gives any maximum of the density on a bond between two like atoms of a non-metal or metalloid to those atoms.", "Electrons between the atoms, as in an electride, count as an atom's unless the density has a maximum there.", "The values leave out spin–orbit coupling."], "structure": {"cell": {"a": 4.697, "c": 10.073}, "sites": [["Ba", "2g", 0, 0, 0.2449], ["Au", "1c", "1/3", "2/3", 0], ["Zn", "1f", "2/3", "1/3", 0.5], ["Sn", "1d", "1/3", "2/3", 0.5], ["Sn", "1e", "2/3", "1/3", 0]], "relaxed_in": "r²SCAN", "starting_structure": "a calculated one from the Open Quantum Materials Database"}, "values": {"mean_charges_e": {"Ba": 1.31, "Au": -1.04, "Zn": -0.23, "Sn": -0.68}, "charges_of_unlike_sites_e": {"Sn1": -1.01, "Sn2": -0.35}, "mean_basin_volumes_Å3": {"Ba": 29.8, "Au": 32.7, "Zn": 25.0, "Sn": 37.6}}, "ground_state": {"method": "r²SCAN", "program": "our DFT code", "energy_above_hull_meV_per_atom": 11, "magnetic_order": "none"}, "run_times": {"this_property": ["Our DFT code, r²SCAN single point with Bader charges (6 atoms, 605 k-points): 23 s on 4 vCPUs (AMD EPYC)."]}}